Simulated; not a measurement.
{"formula": "YBiO3", "space_group": "R-3", "property": "lattice thermal conductivity", "of": {"temperature_K": 600}, "method": {"name": "the phonons' Boltzmann equation with three-phonon, four-phonon and isotope scattering, and wave-like tunnelling between branches, on forces from r²SCAN", "program": "The DFT code, phono3py 4.13 and FourPhonon 1.3, with our own scripts for the force constants", "known_error": "In our tests near 300 K, some in PBEsol, crystals that were too anharmonic for this method or had imaginary modes came out at 0.3 to 4 times the measured value."}, "notes": ["The crystal is taken as perfectly ordered, and any mixing of its elements on one kind of site, as in a solid solution, would usually lower the conductivity, and greatly if their masses differ widely.", "Wavevectors q are in the reciprocal axes of the conventional cell.", "The vibrations are calculated without spin–orbit coupling, which can shift them with such heavy atoms.", "The remaining notes are on the crystal's structure and ground state.", "With spin–orbit coupling a gap in r²SCAN is usually too narrow, so it needn't be nearer the real one than the gap without."], "caution": "Some of these results are doubtful; see the notes after them.", "values": {"conductivity_W_per_m_K": null}, "structure": {"cell": {"a": 6.026, "c": 14.748}, "sites": [["Y", "6c", 0, 0, 0.1389], ["Bi", "6c", 0, 0, 0.3572], ["O", "18f", 0.0424, 0.2902, 0.7465]], "relaxed_in": "r²SCAN", "starting_structure": "a calculated one from the Alexandria database"}, "ground_state": {"method": "r²SCAN", "program": "dft", "energy_above_hull_meV_per_atom": 79, "magnetic_order": "none"}, "notes_on_the_results": {"notes": ["The conductivity isn't settled, since at 600 K the calculated widths of its phonons are on average 9.4% of their frequencies, and we trust this perturbation theory only up to 8%. The fitted force constants give no imaginary phonon.", "The solution itself came to 1.91 W/(m K), as a mean over directions. That and the figures below may be far off, and count as no values. In our tests, crystals that were too anharmonic mostly came out at 0.4 to 0.9 times their measured conductivities, but CuI at 4 times. The force constants were fitted to the forces in 142 randomly displaced supercells, with Born charges found by perturbation theory with r²SCAN.", "By direction, the solution came to 1.98 W/(m K) in the plane of a and b, and 1.78 along c.", "The heat capacity is 2.56 MJ/(m³ K). In displacements as large as classical thermal motion's, the cubic forces are 22% of the harmonic ones. The strongest bonds set that figure, which says little of a loosely held atom. Over all the modes, most of which carry little heat, the phonons' widths are on average 9.4% of their frequencies. Four-phonon collisions make 18% of the scattering of those that carry the heat.", "Half of the heat is carried by phonons below 41 cm⁻¹, and nine tenths below 270, in a spectrum that reaches 611. Half is carried by free paths of over 11 nm, in modes that hold 0.76% of the heat capacity. Half is carried by phonons that are faster than 2.2 km/s, and half by those that live longer than 5.3 ps. These medians follow whichever modes still carry the heat, so more scattering can raise them.", "By frequency, in steps of 50 cm⁻¹ from zero, the shares of the heat are 58, 17, 6, 4, 4, 4, 3 and 2%, with 3% above 400. By branch, counted from the lowest at each wavevector, the first 6 carry 22, 30, 18, 4, 3 and 2%, and the other 24 together 24%.", "These are the 8 modes with the largest shares of the heat on this mesh of 1,215 wavevectors, each with its number of equivalent wavevectors, its frequency, speed and lifetime, and their joint share: branch 2 at q = (1/9, 0, 0), ×6, 17 cm⁻¹, 2.6 km/s, 28 ps, 4.3%; branch 3 at q = (1/9, 0, 0), ×6, 34 cm⁻¹, 4.6 km/s, 8.8 ps, 4.2%; branch 1 at q = (1/9, 0, 0), ×6, 16 cm⁻¹, 2.5 km/s, 26 ps, 3.6%; branch 2 at q = (0, 1/9, 1/5), ×6, 19 cm⁻¹, 2.3 km/s, 28 ps, 2.6%; branch 3 at q = (1/9, 0, 1/5), ×6, 36 cm⁻¹, 4.1 km/s, 7.5 ps, 2.2%; branch 1 at q = (0, 0, 1/5), ×2, 11 cm⁻¹, 2.4 km/s, 84 ps, 2.2%; branch 2 at q = (0, 0, 1/5), ×2, 11 cm⁻¹, 2.4 km/s, 84 ps, 2.2%; branch 3 at q = (0, 1/9, 1/5), ×6, 39 cm⁻¹, 4.4 km/s, 6.2 ps, 2.1%. The modes nearest Γ also stand for the longer waves that the mesh misses, so their shares, and those of the lowest frequencies, depend on the mesh. The four-phonon rates are sampled at random, so the lifetime and share of a mode that is scattered mostly that way can be far off.", "It would be 15% higher without four-phonon scattering, the same with one isotope of each element, and the same by relaxation times, which treat every collision as resisting the flow. Tunnelling between modes gives 36% of it, or 0.69 W/(m K), which is left out of the shares of the heat above. Our own correction for the longest sound waves, which phono3py's mesh samples poorly, gives 8% of the conductivity. In grains of 100 nm, whose walls scatter every phonon, it is 1.67 W/(m K), or 87% as much. That includes 0.68 W/(m K) of tunnelling, which was calculated again with the walls' scattering added to the modes' widths. Of the heat in those grains, tunnelling aside, half is carried below 52 cm⁻¹ and nine tenths below 297, and the lowest three branches carry 62%. With tunnelling, the conductivity within such a grain is 1.76 W/(m K) along a, 1.76 along b and 1.51 along c. Tunnelling isn't calculated again for the mean values without four-phonon scattering and with one isotope of each element, but is held at 0.69 W/(m K).", "By the fitted force constants, the lowest optical mode at Γ is 107 cm⁻¹, moving the atoms mostly along c, with 93% of its kinetic energy on Bi; and the lowest mode of the waves that double the cell, at q = (1/2, 0, 1/2), is 50 cm⁻¹, moving the atoms mostly perpendicular to c, with 96% of its kinetic energy on Bi. A mode can be low because its atoms are heavy, so these shares needn't show which atom is held most loosely.", "At 600 K its phonons are strongly damped. Heat then also shifts their frequencies, which is left out, and can change the value by a third or more.", "A separate calculation of its harmonic spectrum, by frozen waves, found no imaginary mode at its own wavevectors.", "The remaining notes are on the crystal's structure and ground state.", "Another structure of this formula, one built by analogy in space group C2/c, lies 28 meV per atom below the crystal.", "Without spin–orbit coupling, a wide gap in r²SCAN of an oxide of Bi is typically within about 10% of the measured edge of absorption."]}, "run_times": {"this_property": ["Drawing of randomly displaced supercells: 1 s on 4 vCPUs (Intel Xeon).", "r²SCAN single point, 124 runs: from 7 s (30 atoms, 4 k-points) to 31 s (40 atoms, 2×2×2 k-mesh) on 4 vCPUs (Intel Xeon), summing to 43 min.", "r²SCAN single point, 22 runs (50 atoms): from 7 s to 19 s (both of those: 2×2×2 k-mesh) on 16 vCPUs, summing to 3.9 min.", "r²SCAN DFPT permittivity and Born charges with their ground state (10 atoms, 4×4×4 k-mesh, further k-points of its own for the field's response): 6 s on 16 vCPUs (Intel Xeon).", "phono3py and FourPhonon, phonon Boltzmann transport with three-phonon scattering and randomly sampled four-phonon processes, after a fit of force constants to given forces (10 atoms, 1,215 three-phonon q-points): 4.0 min on 16 vCPUs (Intel Xeon).", "Together these used 5.0 vCPU-hours."]}}